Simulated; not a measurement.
{"formula": "LiTiO(AsO4)", "space_group": "Pnma", "property": "band gap", "method": {"name": "HSE06, without phonons or spin–orbit coupling, but for the values that name the coupling", "program": "dft"}, "notes": ["HSE06's band edges were sought on its k-mesh, at points where the ground state's bands lie at or near their edges, and where its own levels pointed to a narrower gap. So a place that symmetry doesn't fix is usually taken from those bands, and is only rough.", "Coordinates of k are in the reciprocal axes of the conventional cell."], "values": {"band_gap_eV": 5.2, "gap_type": "indirect", "valence_top_at": "zone-boundary point k = (0, 0, 0.5)", "conduction_bottom_at": "zone-boundary point k = (0, 0.5, 0)", "least_direct_gap_eV": 5.36, "least_direct_gap_at": "near k = (0, 0, 0.33)", "band_gap_with_spin_orbit_eV": 5.2}, "structure": {"cell": {"a": 7.506, "b": 6.589, "c": 7.46}, "sites": [["Li", "4a", 0, 0, 0], ["Ti", "4c", 0.1641, 0.25, 0.2756], ["As", "4c", 0.3734, 0.25, 0.8694], ["O", "4c", 0.0627, 0.25, 0.5099], ["O", "4c", 0.1888, 0.25, 0.9993], ["O", "4c", 0.3845, 0.25, 0.3348], ["O", "8d", 0.126, 0.5459, 0.2352]], "relaxed_in": "r²SCAN", "starting_structure": "a calculated one from the Materials Project"}, "ground_state": {"method": "r²SCAN", "program": "dft", "energy_above_hull_meV_per_atom": 0, "band_gap_eV": 3.83, "magnetic_order": "none"}, "notes_on_the_results": {"notes": ["Spin–orbit coupling doesn't change the gap in r²SCAN on this structure, and so is taken not to change HSE06's."], "on_the_method": {"known_error": "In our tests on 35 oxides of early transition metals to which it gave over 4 eV, HSE06's gap was always wider than the measured one, mostly an edge of absorption, by 1.0 eV on average."}}, "run_times": {"this_property": ["HSE06 single point with band energies (32 atoms, 3×3×3 k-mesh, bands at 8 k-points): 63 s on 16 vCPUs (AMD EPYC).", "r²SCAN+SOC single point with band energies (32 atoms, 36 k-points, with a search for the band edges over many further k-points): 26 s on 16 vCPUs (AMD EPYC).", "Together these used 24 vCPU-minutes.", "Of these, the runs added for a study of the band edges with spin–orbit coupling (methods run: r²SCAN+SOC) used 6.9 vCPU-minutes.", "A calculation may also rest on runs that weren't added for it."]}}